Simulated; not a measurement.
{"formula": "Si(CN2)2", "space_group": "Pn-3m", "property": "point defect", "of": {"defect": "Si on N's site"}, "method": {"name": "r²SCAN supercell at one k-point, searched from several starting structures in PBEsol, corrected for its size, and set against HSE06's band edges", "program": "VASP 6.6.1, with our DFT code for the band edges and the permittivity, and pydefect 0.10.1 for the correction", "known_error": "This sort of defect wasn't checked systematically, but donors' levels deeper than 0.1 eV were 0.4 eV from measured ones on average, and anion vacancies' 0.6 eV; formation energies were 0.5 eV off for Schottky and Frenkel pairs, nearly all in halides, and a like calculation of neutral oxygen vacancies was 0.8 eV off."}, "notes": ["Charges from +3 to −1 were calculated, in a supercell of 56 atoms whose images lie 11.5 Å apart. There, at one mean-value k-point, away from Γ, VASP relaxed twelve defect structures with PBEsol, and then, with r²SCAN, the best at each charge that the defect held. A relaxation stops, often at its first step in the second functional, once it is predicted to gain under 4 meV more in the first or 8 meV in the second, and that gain is counted. One that runs out of steps may have up to 50 meV left. The size correction (after Kumagai and Oba) uses a static permittivity of 4.5.", "Only the nearest neighbours are listed, so longer bonds may be left out.", "The remaining notes are on the crystal's structure and ground state.", "The gap in r²SCAN is typically 20 to 30% too narrow, by our tests."], "caution": "Some of these results are doubtful; see the notes after them.", "structure": {"origin_choice": 2, "cell": {"a": 6.641}, "sites": [["Si", "2a", 0.25, 0.25, 0.25], ["C", "4b", 0, 0, 0], ["N", "8e", 0.1043, 0.1043, 0.1043]], "relaxed_in": "r²SCAN", "starting_structure": "a calculated one from the Materials Project"}, "values": {"stable_charges": null, "transition_levels": null, "formation_energy_with_fermi_level_at_valence_band_top_eV": null, "formation_energy_with_fermi_level_in_mid_gap_eV": null}, "ground_state": {"method": "r²SCAN", "program": "our DFT code", "energy_above_hull_meV_per_atom": 222, "magnetic_order": "none"}, "notes_on_the_results": {"notes": ["The perfect crystal gains by a distortion that a defect or a carrier set off in another calculation, so it is probably unstable at 0 K, and these numbers are for the undistorted form.", "The band edges are HSE06's, by our DFT code, 5.6 eV apart. Aligned by the mean electrostatic potential, HSE06's valence-band top lies 0.55 eV below r²SCAN's, and its conduction-band bottom 0.19 eV above r²SCAN's, whose gap is 4.82 eV with the supercell's settings. Unless it is said below, a deep level stays put while those edges move, so its depth changes by that edge's shift.", "The defect's levels aren't settled, since at a charge of +3 and −1 the whole cell rearranged. Started from the same rearrangement, the perfect supercell gains nothing that matters in PBEsol, so the rearrangement is the defect's own, and reaches too far for this cell.", "The study goes on without counting those runs of the defect, so none of the numbers below is settled. That leaves no calculated state at a charge of +3 and −1, though one there may be stable. It may lie far lower, so any formation energy below may be far too high, and any charge beyond those that were calculated is a guess. As the Fermi level rises through the gap, the defect's charge goes from +2 to +1, then 0. (+2/+1) lies 0.02 eV above the valence-band top and 5.55 eV below the conduction-band bottom. (+1/0) lies 1.58 eV above the valence-band top and 3.99 eV below the conduction-band bottom.", "At a charge of 0, with one unpaired electron and 87% of the atoms' spin on one Si and one N, it has 1 C at 1.81 Å and 1 Si at 2.35 Å, where N had 1 C at 1.20 Å and 1 Si at 1.68 Å, and lies 1.8 Å off the site, and one N atom has moved 1.1 Å away from the defect's site. At a charge of +1, it has 1 C at 1.91 Å, 1 N at 1.96 Å and 1 Si at 2.29 Å, where N had 1 C at 1.20 Å and 1 Si at 1.68 Å, and lies 1.6 Å off the site, and one N atom has moved 1.1 Å away from the defect's site. At a charge of +2, with one unpaired electron and 44% of the atoms' spin on one Si, it has 1 N at 1.83 Å and 1 C at 1.90 Å, where N had 1 C at 1.20 Å and 1 Si at 1.68 Å (of which 1 Si is now 2.31 Å away), and lies 1.5 Å off the site, and one N atom has moved 1.2 Å away from the defect's site.", "Formation energy, not settled: 6.65 eV with the Fermi level in mid-gap (5.05 eV at the valence-band top and 6.65 eV at the conduction-band bottom), with chemical potentials, counted from the elements at 0 K, of −2.99 eV for Si and 0.00 eV for N, in equilibrium with elemental C and solid Si₃N₄ from the Materials Project. By these energies the crystal can't form from N₂ at 1000 K and 1 bar (−1.03 eV for N), so, of the growths that its competing phases allow, the one that needs the least of that gas is taken, whether or not it is the best. These energies put the crystal 216 meV per atom above its competing phases of other formulas, so it is taken as level with them, which narrows the chemical potentials' range or fixes them.", "At a charge of +3, 0 and −1 at least one starting structure didn't settle, or rearranged the whole cell, and is left out. That near the valence-band top, and at so high a charge, (+2/+1) may not lie in the gap at all, given the error of the correction for the cell's size.", "These further numbers aren't settled. States at a charge of +3 and −1 aren't counted, since the whole cell rearranged. If they are counted, then by r²SCAN's own states, at +3, +2, +1, 0 and −1, (+3/+1) lies 1.27 eV above the valence-band top, and (0/−1) lies 2.04 eV below the conduction-band bottom."]}, "run_times": {"this_property": ["Our DFT code, r²SCAN single point (14 atoms, 32 k-points): 8 s on 4 vCPUs (Intel Xeon Platinum 8375C).", "Our DFT code, HSE06 single point with band energies (14 atoms, 3×3×3 k-mesh, bands at 5 k-points): 19 s on 16 vCPUs (AMD EPYC).", "Our DFT code, r²SCAN single point with band energies (14 atoms, 54 k-points, bands at 4 k-points): 4 s on 4 vCPUs (Intel Xeon 6975P-C).", "Our DFT code, r²SCAN DFPT Γ-point phonons, permittivity and Born charges with their ground state (14 atoms, 32 k-points, further k-points of its own for the field's response): 32 s on 4 vCPUs (Intel Xeon 6975P-C).", "pydefect, finite-size charge corrections, 15 runs: 1 to 2 s each on 4 vCPUs, summing to 28 s.", "Its runs, timed or not, include those on the perfect crystal, and any on an element, but not those behind its hull of competing phases."]}}